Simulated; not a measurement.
{"guest": "H", "face": "Nb(110)", "about": "H in place of Nb, from the face inwards. That bears on whether it gathers at the face of a growing film of Nb, or is buried in it.", "method": "Plane-wave PAW DFT in VASP 6.6.1, with its usual datasets at 450 eV. rev-vdW-DF2 made the structures, from the proposals of the learned potential PET-MAD. RPBE, BEEF-vdW and r²SCAN+rVV10 are single points on those, with all lengths scaled to each one's own lattice. The face is an ideal one, in a small cell with no other defect, and energies are electronic unless they say otherwise. The slab is Nb48, 11.6 Å thick with its lowest 16 atoms held, in a cell of 0.61 nm² by 25.1 Å. Its k-mesh is 3×3 for structures and 4×4 shifted for energies, which are extrapolated from a Gaussian smearing of 0.2 eV, and have a dipole correction. The slab's runs have no spin, and each state was tested for a magnet from one start in rev-vdW-DF2. Against rev-vdW-DF2's, lengths are +1.2% in RPBE, +0.8% in BEEF-vdW, +0.1% in r²SCAN+rVV10. The guest is counted from ½ H2, in the gas, and the atom that it replaces from solid Nb.", "search": "One Nb atom was replaced in each of 3 of its planes. At each site, PET-MAD relaxed 32 starts up to 1.5 Å off the site, and DFT the lowest one or two that stayed within 2.4 Å of it and left the other atoms on theirs. Any structure in which whole planes of the film had slid was set aside, even if lower, since these values are for the unfaulted film. The guest may be lower between the atoms, on top of the face, or where a neighbour has filled the site, none of which is sought here, and nor is any barrier.", "known_errors": ["Our check against measurements, mostly quoted ones, had only lone atoms in pure metals, with no halogen and only two on a lattice site. It added the interstitials' zero-point energies. For the deepest H's energy against the enthalpy of solution in the bulk, in 14 cases (H), rev-vdW-DF2 was off by a mean 0.11 eV (24% of their mean size), and by 21% in the changes between them, which met our mark. The first figure is 42% in RPBE, 52% in BEEF-vdW and 23% in r²SCAN+rVV10. For the face's state against the deepest, beside the enthalpy of segregation, in 15 cases (C, S, Si and H), rev-vdW-DF2 was off by a mean 0.29 eV (23% of their mean size), and by 56% in the changes between them, which missed our mark. The first figure is 25% in RPBE, 25% in BEEF-vdW and 30% in r²SCAN+rVV10. Those on a lattice site were off by 0.70 eV (50%) and 0.75 eV (79%), against measurements that we had marked beforehand as weak.", "In random samples, the differences between a case's states and tops moved by a mean 0.01 eV (1% of their mean size) and at most 0.10 eV, in 174 cases, with two more k-points each way in rev-vdW-DF2. Lone atoms' formation energies then moved by a mean 0.01 eV (1% of their mean size) and at most 0.14 eV, in 171 cases. The Bader charges' grid wasn't tested.", "Our DFT code, a second code with its own datasets, differed on the energies between states and tops by a mean 0.02 eV (1% of their mean size) and at most 0.14 eV, in 122 cases, and in r²SCAN+rVV10 by a mean 0.02 eV (1% of their mean size) and at most 0.15 eV, in 122 cases. It didn't repeat the formation energies.", "On lattice sites, a larger slab moved those differences in rev-vdW-DF2 by a mean 0.11 eV (13% of their mean size) and at most 0.53 eV, in 18 cases, and the formation energies by a mean 0.09 eV (5% of their mean size) and at most 0.59 eV, in 20 cases.", "Between the atoms, a larger slab moved those differences in rev-vdW-DF2 by a mean 0.08 eV (4% of their mean size) and at most 0.37 eV, in 9 cases, and the formation energies by a mean 0.05 eV (4% of their mean size) and at most 0.20 eV, in 9 cases.", "With three times the starts, on the same potential, 1 of 119 states and 1 of 15 tops were new or over 0.05 eV lower."], "sites": [{"site_under_the_outermost_atoms_Å": 0.0, "the_guest_lies": "at the side of the vacancy, whose own cost these energies include", "formation_energy_eV": {"rev-vdW-DF2": 0.62, "RPBE": 0.63, "BEEF-vdW": 0.7, "r²SCAN+rVV10": 0.55, "range": "0.15 eV, 24% of their mean size", "signs": "agree"}, "energy_over_that_at_4.6_Å_eV": {"rev-vdW-DF2": -1.43, "RPBE": -1.41, "BEEF-vdW": -1.54, "r²SCAN+rVV10": -1.5, "range": "0.13 eV, 9% of their mean size", "signs": "agree"}, "in_rev-vdW-DF2": {"move_off_the_site_Å": 1.5, "height_over_the_clean_face's_outermost_atoms_Å": -0.01, "nearest_neighbours_Å": {"Nb": [1.98, 2.12, 2.33, 2.35]}, "bader_charge_e": -0.55, "largest_move_of_a_film_atom_Å": 0.19, "it_and_its_neighbours_Å": "H 0.00 0.00 -0.01; Nb 1.62 -1.15 0.01; Nb 0.12 -0.09 -2.12; Nb 1.54 1.75 -0.11; Nb -1.14 -2.05 -0.11"}}, {"site_under_the_outermost_atoms_Å": 2.2, "the_guest_lies": "at the side of the vacancy, whose own cost these energies include", "formation_energy_eV": {"rev-vdW-DF2": 2.24, "RPBE": 2.21, "BEEF-vdW": 2.4, "r²SCAN+rVV10": 2.2, "range": "0.20 eV, 9% of their mean size", "signs": "agree"}, "energy_over_that_at_4.6_Å_eV": {"rev-vdW-DF2": 0.19, "RPBE": 0.16, "BEEF-vdW": 0.16, "r²SCAN+rVV10": 0.15, "range": "0.04 eV, 24% of their mean size", "signs": "agree"}, "in_rev-vdW-DF2": {"move_off_the_site_Å": 1.42, "height_over_the_clean_face's_outermost_atoms_Å": -3.34, "nearest_neighbours_Å": {"Nb": [1.95, 2.17, 2.18, 2.35, 2.37]}, "bader_charge_e": -0.53, "largest_move_of_a_film_atom_Å": 0.31, "it_and_its_neighbours_Å": "H 0.00 0.00 -3.34; Nb 0.84 1.20 -4.62; Nb 0.77 -1.66 -4.51; Nb -1.83 0.17 -4.50; Nb 2.07 0.18 -2.24; Nb -0.55 2.03 -2.24"}}, {"site_under_the_outermost_atoms_Å": 4.6, "the_guest_lies": "at the side of the vacancy, whose own cost these energies include", "formation_energy_eV": {"rev-vdW-DF2": 2.05, "RPBE": 2.04, "BEEF-vdW": 2.24, "r²SCAN+rVV10": 2.05, "range": "0.20 eV, 10% of their mean size", "signs": "agree"}, "in_rev-vdW-DF2": {"move_off_the_site_Å": 1.39, "height_over_the_clean_face's_outermost_atoms_Å": -5.57, "nearest_neighbours_Å": {"Nb": [1.96, 2.25, 2.25, 2.26, 2.27]}, "bader_charge_e": -0.52, "largest_move_of_a_film_atom_Å": 0.13, "it_and_its_neighbours_Å": "H 0.00 0.00 -5.57; Nb 0.80 1.14 -6.95; Nb 2.03 0.09 -4.60; Nb -0.59 1.94 -4.60; Nb 0.74 -1.72 -6.85; Nb -1.87 0.12 -6.85"}}], "doubts": ["Some of these results are doubtful; see the notes after them."], "notes_on_the_results": {"doubts": ["The state at 0.0 Å isn't the lowest that was found. A structure with the guest over 2.4 Å from the site lies 0.25 eV lower, in rev-vdW-DF2 on the structures' mesh, and such structures weren't sought for themselves.", "The state at 2.2 Å isn't the lowest that was found. A structure with one of the film's atoms moved by over 1.5 Å lies 1.25 eV lower, in rev-vdW-DF2 on the structures' mesh, and such structures weren't sought for themselves."]}, "run_times": ["rev-vdW-DF2 single points on a crystal at several volumes in VASP (1 atoms): 382 s on 16 vCPUs (AMD EPYC).", "RPBE single points on a crystal at several volumes in VASP (1 atoms): 25 s on 16 vCPUs (Intel Xeon).", "BEEF-vdW single points on a crystal at several volumes in VASP (1 atoms): 380 s on 16 vCPUs (AMD EPYC).", "r²SCAN+rVV10 single points on a crystal at several volumes in VASP (1 atoms): 96 s on 16 vCPUs (AMD EPYC).", "a search with the learned potential PET-MAD, 4 runs (48 atoms): 50 to 98 s each on 16 vCPUs (AMD EPYC).", "rev-vdW-DF2 relaxation of a slab in VASP, with the learned potential PET-MAD choosing the steps, 10 runs (48 atoms): 1,000 to 5,578 s each on 16 vCPUs (AMD EPYC, Intel Xeon).", "rev-vdW-DF2 single point on a slab in VASP, with Bader's charges by critic2, 5 runs (48 atoms): 867 to 1,199 s each on 16 vCPUs (AMD EPYC, Intel Xeon).", "RPBE, BEEF-vdW and r²SCAN+rVV10 single points on a slab in VASP, 4 runs (48 atoms): 3,125 to 5,054 s each on 16 vCPUs (AMD EPYC, Intel Xeon).", "rev-vdW-DF2 test for spin in VASP, 4 runs (48 atoms): 1,740 to 2,561 s each on 16 vCPUs (AMD EPYC).", "rev-vdW-DF2 relaxation of a molecule, and its single points in four functionals, in VASP (2 atoms): 132 s on 16 vCPUs (AMD EPYC)."]}